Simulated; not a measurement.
{"formula": "La4YS5", "space_group": "I4/m", "property": "optical response and colour of a metal", "method": {"name": "r²SCAN", "program": "dft", "known_error": "In our tests on 21 metals, its reflectance near 633 nm missed the measured one by 4 percentage points in the median, but by 19 to 28 in copper, TiN and AuAl₂, and in an earlier test by 38 in VN."}, "notes": ["The spectrum is that of independent particles, without local fields or spin–orbit coupling. The free electrons' damping isn't calculated, but taken as 0.1 eV. The transitions between bands are smeared by 0.1 eV, and their lifetimes, which would smooth peaks and dips, are left out.", "A reflectance is a flat surface's at normal incidence, and the colour is that of its mirror reflection in daylight. They and ε are means over polarisations. The film is free-standing and has that mean ε, and the sunlight is AM1.5G. The sphere is far smaller than the wavelength, and a value for a range is a mean over photon energy.", "r²SCAN misplaces the f levels of La, so the transitions from or to them are unreliable.", "The lowest plasmon is taken as the first energy at which ε₁ rises through zero with an ε₂ under 2, or under 5 if that zero is sharp. The strongest peak of energy loss can lie far higher. Over 8 eV ε₁ often grazes zero, so the plasmon can be many eV wide, and another zero could have counted. Its energy hasn't been tested against measurement."], "structure": {"cell": {"a": 9.191, "c": 5.834}, "sites": [["La", "8h", 0.1974, 0.4036, 0], ["Y", "2a", 0, 0, 0], ["S", "2b", 0, 0, 0.5], ["S", "8h", 0.0985, 0.7124, 0]], "relaxed_in": "r²SCAN", "starting_structure": "a calculated one from the Alexandria database"}, "values": {"unscreened_plasma_energy_of_free_electrons_eV": 5.24, "polarisation_of_plasmon_and_onset": "none, as they are those of the mean ε", "lowest_plasmon_eV": 12.05, "interband_onset_eV": null, "reflectance_percent": {"450 nm": 25, "550 nm": 30, "633 nm": 65, "650 nm": 69}, "permittivity_at_633_nm": {"ε1": -3.5, "ε2": 2.1}, "interband_ε2": {"0.5 eV": 17, "0.75 eV": 6.7, "1 eV": 3.6, "1.25 eV": 2.4, "1.5 eV": 2.0, "2 eV": 1.8, "3 eV": 1.9, "5 eV": 4.0}, "plasmonic_quality_−ε1/ε2_at_633_nm": 1.6, "colour_CIELAB": {"L*": 68, "a*": 23, "b*": 20, "C*": 30}, "sunlight_absorbed_by_an_opaque_piece_percent": 35, "daylight_through_a_10_nm_film_percent": 76, "width_of_hyperbolic_range_eV": 0.0, "absorption_of_a_small_sphere_in_water_um2_per_um3": {"400 to 700 nm": 50, "700 to 1350 nm": 8.7}, "mean_interband_ε2_from_800_to_2500_nm": 5.1}, "ground_state": {"method": "r²SCAN", "program": "dft", "energy_above_hull_meV_per_atom": 17, "magnetic_order": "none"}, "notes_on_the_results": {"notes": ["The free electrons' plasma energy is 5.24 eV (5.2 across c and 5.3 along c). The mean ε₁ first rises through zero at 2.84 eV, but with an ε₂ of 2.5 that is too damped to count as a plasmon. With such a loss a zero counts only if its width is under a fifth of its energy, and this one's width is 2.07 eV. The lowest zero that is sharp, or has little loss, is the plasmon at 12.05 eV.", "Up to 8 eV, the mean ε₂ of the transitions between bands has local peaks of 3.1 at 2.5 eV and 8.0 at 6.3 eV. It is already over 1 at 0.3 eV, the lowest energy that is looked at, so no onset is given. But it falls under 1 higher up. Counting only energies below 5 eV, it stays there longest from 3.52 eV, and that stretch ends at 3.80 eV. A clear window, in which it stays under 1 just above the plasmon, is looked for only where the plasmon lies under 5 eV.", "At 633 nm, depending on the polarisation, it reflects 66% across c and 63% along c, a contrast of 3 points.", "Between 0.5 and 5 eV, a small sphere of it in water absorbs with its most prominent peak at 1.97 eV, where its cross-section for each volume is 99 μm² per μm³ and ε is −3.5 + 2.1i. The sphere's plasmon needs ε₁ near −3.5 and a small ε₂.", "From 2.33 eV to 2.50 eV, ε₁ is negative for one polarisation and positive for another. But to count as hyperbolic it has to be larger in size than ε₂ in both, and no such range is 0.05 eV wide. Within that stretch it comes nearest at 2.40 eV, where ε is −0.21 + 3.1i across c and 0.19 + 3.3i along c."]}, "run_times": {"this_property": ["r²SCAN single point with independent-particle optics (10 atoms, 256 k-points, 128-point k-mesh for the optics, 167 bands, k·p interpolation between the k-points): 2.4 min on 4 vCPUs (AMD EPYC)."]}}